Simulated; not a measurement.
{"formula": "Tl3Nd2NpS6", "space_group": "C2/m", "property": "magnetic ground state among collinear orders", "method": {"name": "r²SCAN+rVV10", "program": "Our DFT code, and our DFT code for spin–orbit coupling", "known_error": "On compounds of Ce, Yb and the actinides in our tests, it told rightly whether a magnet has a net moment or is an antiferromagnet in 29 of 41, and gave moments to 30 of 43 that have no magnetic order."}, "notes": ["The moments are spins alone, and a site's is that within a sphere whose radius is about 0.4 of its atom's shortest bond.", "The values with spin–orbit coupling rest on a further run, with no atom moved and the spins started along c. All the others leave it out. A small change in an actinide's spin doesn't show that the coupling matters little.", "Nd is calculated as trivalent, with its 4f electrons held in the core, so their moment and levels are left out. Its PAW file is pslibrary's, regenerated with an added f projector that was set by agreement with VASP.", "A partly filled 5f shell has several states in r²SCAN, and a calculation can end in one that is up to 0.1 eV per atom above the lowest, with another gap and another ranking of the magnetic orders.", "The moments on neptunium are the spins alone, without the orbital moment, which opposes the spin and is usually as large or larger. The real moments on neptunium, and their order, may be quite different, or they may vanish.", "The fillings of the 5f orbitals in these states weren't compared, so some of the difference between them may not be a coupling of the spins.", "r²SCAN puts the filled 5f levels of neptunium too high and the empty ones too low, so the real gap may be much wider than r²SCAN's.", "With spin–orbit coupling a gap in r²SCAN+rVV10 is usually too narrow, so it needn't be nearer the real one than the gap without."], "caution": "Some of these results are doubtful; see the notes after them.", "structure": {"cell": {"a": 7.163, "b": 12.407, "c": 7.787, "beta": 107.86}, "sites": [["Tl", "2a", 0, 0, 0], ["Tl", "4g", 0, 0.3328, 0], ["Nd", "4h", 0, 0.1666, 0.5], ["Np", "2d", 0, 0.5, 0.5], ["S", "4i", 0.2388, 0, 0.7065], ["S", "8j", 0.2335, 0.335, 0.7055]], "relaxed_in": "r²SCAN+rVV10", "starting_structure": "a calculated one from the Alexandria database"}, "values": {"magnetic_order_without_4f_moments": "antiferromagnetic", "kind_of_order_is_decided_in_this_method": true, "net_moment_without_4f_moments_μB_per_formula_unit": 0.0, "site_moments_without_4f_moments_μB": {"Np": [3.6, -3.6]}, "with_spin_orbit": {"sizes_of_spin_moments_without_4f_moments_μB": {"Np": 3.45}}, "without_it_on_the_same_k_points": {"sizes_of_spin_moments_without_4f_moments_μB": {"Np": 3.6}}, "list_of_orders": [{"order": "the ground state's order (spins opposed in 2/3 of the Np–Np pairs at 7.16 Å and all at 7.80 Å)", "energy_meV_per_magnetic_atom": -29}, {"order": "spins opposed in 2/3 of the Np–Np pairs at 7.16 Å and none at 7.80 Å", "energy_meV_per_magnetic_atom": -28}, {"order": "spins opposed in none of the Np–Np pairs at 7.16 Å and all at 7.80 Å", "energy_meV_per_magnetic_atom": -27}, {"order": "parallel spins", "energy_meV_per_magnetic_atom": 0}]}, "ground_state": {"method": "r²SCAN+rVV10", "program": "Our DFT code, and our DFT code for spin–orbit coupling", "energy_above_hull_meV_per_atom": 0}, "notes_on_the_results": {"notes": ["By their coarse meshes of k-points, the list's energies can be several meV off.", "Spins are opposed in 2/3 of the Np–Np pairs at 7.16 Å and in all at 7.79 Å. With its spins parallel, the net moment is 4.00 μB per formula unit, which counts the spin outside the spheres too.", "This is the lowest state found from six collinear starts. The list's distances and energies, per Np, are from rougher runs with fewer k-points, on the structure relaxed from parallel spins. With the two compared states relaxed and with the full k-points, this state lies 29 meV per Np below parallel spins.", "The earlier builds can't add it with PAW files that hold 4f electrons in the core. The runs started from the ground state's moments, but not from its filling of the f orbitals, and may have ended in another. The two runs' gaps are 1.27 eV with the coupling and 1.46 eV without it, and the gap that is given adds that change to the ground state's own. The run with the coupling was started afresh, and also from the state without it. The starts ended within 0.1 meV per atom of each other, and the first is given. The spins' common axis was held where it started, and another may be lower in energy."]}}